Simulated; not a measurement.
{"formula": "BaYPt2Zn2", "space_group": "P-3m1", "property": "optical response and colour of a metal", "method": {"name": "r²SCAN", "program": "dft", "known_error": "In our tests on 21 metals, its reflectance near 633 nm missed the measured one by 4 percentage points in the median, but by 19 to 28 in copper, TiN and AuAl₂, and in an earlier test by 38 in VN."}, "notes": ["The spectrum is that of independent particles, without local fields or spin–orbit coupling. The free electrons' damping isn't calculated, but taken as 0.1 eV. The transitions between bands are smeared by 0.1 eV, and their lifetimes, which would smooth peaks and dips, are left out.", "A reflectance is a flat surface's at normal incidence, and the colour is that of its mirror reflection in daylight. They and ε are means over polarisations. The film is free-standing and has that mean ε, and the sunlight is AM1.5G. The sphere is far smaller than the wavelength, and a value for a range is a mean over photon energy. The dip is the lowest clear local minimum from 390 to 750 nm, and its place is only rough.", "The lowest plasmon is taken as the first energy at which ε₁ rises through zero with an ε₂ under 2, or under 5 if that zero is sharp. The strongest peak of energy loss can lie far higher. Over 8 eV ε₁ often grazes zero, so the plasmon can be many eV wide, and another zero could have counted. Its energy hasn't been tested against measurement."], "values": {"unscreened_plasma_energy_of_free_electrons_eV": 4.5, "least_unscreened_plasma_energy_over_polarisations_eV": 2.45, "polarisation_of_plasmon_and_onset": "across c", "lowest_plasmon_eV": 11.52, "interband_onset_eV": null, "reflectance_percent": {"450 nm": 43, "550 nm": 60, "633 nm": 62, "650 nm": 62}, "permittivity_at_633_nm": {"ε1": -7.6, "ε2": 17}, "dip_in_reflectance": {"wavelength_nm": 400, "reflectance_percent": 39}, "interband_ε2": {"0.5 eV": 36, "0.75 eV": 26, "1 eV": 23, "1.25 eV": 21, "1.5 eV": 18, "2 eV": 15, "3 eV": 9.0, "5 eV": 4.4}, "plasmonic_quality_−ε1/ε2_at_633_nm": 0.46, "colour_CIELAB": {"L*": 81, "a*": -3, "b*": 16, "C*": 16}, "sunlight_absorbed_by_an_opaque_piece_percent": 41, "daylight_through_a_10_nm_film_percent": 37, "width_of_hyperbolic_range_eV": 0.0, "absorption_of_a_small_sphere_in_water_um2_per_um3": {"400 to 700 nm": 24, "700 to 1350 nm": 5.4}, "mean_interband_ε2_from_800_to_2500_nm": 24}, "structure": {"cell": {"a": 4.441, "c": 8.084}, "sites": [["Ba", "1a", 0, 0, 0], ["Y", "1b", 0, 0, 0.5], ["Pt", "2d", "1/3", "2/3", 0.3047], ["Zn", "2d", "1/3", "2/3", 0.702]], "relaxed_in": "r²SCAN", "starting_structure": "a calculated one from the Alexandria database"}, "ground_state": {"method": "r²SCAN", "program": "dft", "energy_above_hull_meV_per_atom": 15, "magnetic_order": "none"}, "notes_on_the_results": {"notes": ["The free electrons' plasma energy is 4.50 eV (5.2 across c and 2.5 along c). The plasmon is given for light polarised across c, where the crystal conducts best. That polarisation's ε₁ first rises through zero at 3.11 eV, but with an ε₂ of 7.5 that is too damped to count as a plasmon. The lowest zero that is sharp, or has little loss, is the plasmon at 11.52 eV.", "Up to 8 eV, the mean ε₂ of the transitions between bands has a local peak of 11 at 3.4 eV. For light polarised across c, the ε₂ of the transitions between bands is already over 1 at 0.3 eV, the lowest energy that is looked at, so no onset is given. A clear window, in which it stays under 1 just above the plasmon, is looked for only where the plasmon lies under 5 eV.", "At 633 nm, by axis, ε is −12 + 17i across c and 2.0 + 17i along c. Depending on the polarisation, it reflects 68% across c and 49% along c, a contrast of 20 points by the unrounded values.", "Between 0.5 and 5 eV, a small sphere of it in water absorbs with its most prominent peak at 2.60 eV, where its cross-section for each volume is 37 μm² per μm³ and ε is −3.8 + 5.8i for the polarisation that absorbs most. By 5 eV that cross-section has risen further, to 97. The sphere's plasmon needs ε₁ near −3.5 and a small ε₂.", "From 0.68 eV to 3.11 eV, ε₁ is negative for one polarisation and positive for another, and that is the widest of several such stretches. But to count as hyperbolic it has to be larger in size than ε₂ in both, and no such range is 0.05 eV wide. Within that stretch it comes nearest at 2.56 eV, where ε is −4.6 + 5.8i across c and 6.2 + 9.8i along c."]}, "run_times": {"this_property": ["r²SCAN single point with independent-particle optics (6 atoms, 576 k-points, 102 bands, k·p interpolation between the k-points): 56 s on 4 vCPUs (AMD EPYC)."]}}